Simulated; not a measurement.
{"formula": "Sr4N2S", "space_group": "Cmcm", "property": "Bader charges", "method": {"name": "r²SCAN, with Bader's analysis of the density", "program": "our DFT code", "known_error": "In our tests on over 100 crystals, our DFT code's and VASP's mean charges of an element differed by 0.01 e in the median, and by about 0.3 e at most, in perchlorates, where our DFT code's match a calculation with all the electrons."}, "notes": ["Sites are numbered by element in the order of the structure's list, and are given only where an element's atoms differ by 0.05 e or more.", "A Bader charge is not an oxidation state: in a salt it's usually smaller, and in an alloy it also counts how the atoms share the space.", "Our own script averages the atoms' charges, and gives any maximum of the density on a bond between two like atoms of a non-metal or metalloid to those atoms."], "values": {"mean_charges_e": {"Sr": 1.39, "N": -2.01, "S": -1.55}, "charges_of_unlike_sites_e": {"Sr1": 1.45, "Sr2": 1.37, "Sr3": 1.37}, "mean_basin_volumes_Å3": {"Sr": 20.1, "N": 23.6, "S": 34.7}}, "structure": {"cell": {"a": 3.93, "b": 12.969, "c": 12.75}, "sites": [["Sr", "4a", 0, 0, 0], ["Sr", "4c", 0, 0.4435, 0.25], ["Sr", "8f", 0, 0.2666, 0.6059], ["N", "8f", 0, 0.3625, 0.0683], ["S", "4c", 0, 0.1082, 0.25]], "relaxed_in": "r²SCAN", "starting_structure": "a calculated one from the Alexandria database"}, "ground_state": {"method": "r²SCAN", "program": "our DFT code", "energy_above_hull_meV_per_atom": 28, "magnetic_order": "none"}, "notes_on_the_results": {"notes": ["The remaining notes are on the crystal's structure and ground state.", "At its size, the gap in r²SCAN is typically 20 to 40% too narrow, by our tests, and can be under half the real one."]}, "run_times": {"this_property": ["Our DFT code, r²SCAN single point with Bader charges (14 atoms, 180 k-points): 27 s on 4 vCPUs (AMD EPYC)."]}}